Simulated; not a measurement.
{"formula": "La3CBi", "space_group": "Cmmm", "property": "orbital make-up of the electronic states", "method": {"name": "r²SCAN+rVV10, with Löwdin's projections of the states", "program": "our DFT code", "known_error": "In our tests on 61 crystals, our DFT code and VASP agreed within 0.05 eV on a centre and 1 point on a share nine times in ten, but another choice of orbitals often changes a share by 10 to 60% of itself, and typically moves a centre by 0.1 eV, or by 0.3 for an early metal's d and 0.7 for a metal's p."}, "notes": ["Our DFT code projects the states on free atoms' orbitals, made orthogonal by Löwdin's method, and our own script averages over energy, so counts and shares are approximate.", "A shell's centre is the mean energy of the middle 80% of its filled states, over all its element's atoms, and its marks are the means around their 10% and 90% points. Its count includes its share of the bonds, so a formally empty shell has one too.", "Energies are from the Fermi level, and states are counted down to −12 eV, or −17 for La 5d, C 2p, Bi 6s and Bi 6p. A shell may have gaps between its marks, so its centre is a mean and needn't be a level. Weight in a distant band can pull a mark far out, and the centre too.", "Densities of states are of both spins, and are converged to about 5%, except beside narrow peaks and in dips. Those at the Fermi level are averaged over about 0.1 eV, so beside a steep edge they take in its tail.", "The rest of the states lies in shells that aren't named, such as most elements' outer s, or in no orbital, as between the atoms. Most metals' empty p shells aren't projected on, so their neighbours' counts and shares take in part of that weight.", "The d shell of La is wide enough to take in part of the neighbours' states, so its weight in the filled states and at the Fermi level can be too high.", "The f shell of La is empty in the free atom, so its count is mixed in from other states, and its weight in the filled states and at the Fermi level depends much on the projection.", "These states are calculated without spin–orbit coupling, which would split Bi 6p.", "The remaining notes are on the crystal's structure and ground state.", "r²SCAN+rVV10 can give a metal moments that are too large, or that the real one lacks, and can choose the wrong order."], "caution": "The crystal's structure or ground state is in some doubt; see the notes after the results.", "structure": {"cell": {"a": 7.101, "b": 15.428, "c": 5.161}, "sites": [["La", "4e", 0.25, 0.25, 0], ["La", "4g", 0.2502, 0, 0], ["La", "4j", 0, 0.1344, 0.5], ["C", "4i", 0, 0.1168, 0], ["Bi", "4j", 0, 0.3627, 0.5]], "relaxed_in": "r²SCAN+rVV10", "starting_structure": "a calculated one from the Alexandria database"}, "values": {"filled_shells": {"La 5d": {"electrons_per_atom": 2.1, "centre_eV": null, "lower_mark_eV": null, "upper_mark_eV": -0.3}, "La 4f": {"electrons_per_atom": 0.2, "centre_eV": -1.59, "lower_mark_eV": -4.7, "upper_mark_eV": -0.3}, "C 2p": {"electrons_per_atom": 3.1, "centre_eV": -1.91, "lower_mark_eV": -3.0, "upper_mark_eV": -1.0}, "Bi 6s": {"electrons_per_atom": 1.6, "centre_eV": -10.97, "lower_mark_eV": -11.1, "upper_mark_eV": -10.8}, "Bi 6p": {"electrons_per_atom": 3.6, "centre_eV": -2.59, "lower_mark_eV": -3.4, "upper_mark_eV": -1.7}}, "states_at_the_fermi_level_per_eV_per_atom": 0.68, "mean_states_per_eV_per_atom_in_ranges_from_the_fermi_level": {"−1.5 to 0 eV": 0.53, "−0.3 to 0 eV": 0.58, "0 to 0.3 eV": 0.72, "0 to 1.5 eV": 0.99}, "shares_at_the_fermi_level_percent": {"La 5d": 77, "La 4f": 9, "Bi 6p": 5, "C 2p": 3, "the rest": 6}, "states_at_the_fermi_level_per_eV_per_atom_of_its_element": {"La 5d": 0.88, "La 4f": 0.098, "C 2p": 0.12, "Bi 6s": 0.009, "Bi 6p": 0.15}}, "ground_state": {"method": "r²SCAN+rVV10", "program": "our DFT code", "energy_above_hull_meV_per_atom": 17, "magnetic_order": "ferromagnetic", "kind_of_order_is_decided_in_this_method": false}, "notes_on_the_results": {"notes": ["Part of La 5d lies far down, among the s bands, which pull its lower mark down to −6.8 eV, and can pull its centre too, which comes out at −2.03 eV, so neither is given as a value.", "Within 1.5 eV of the Fermi level the density of states, per eV and atom and averaged over about 0.1 eV, is highest (1.43) at the upper end of that range. Within 1.5 eV of the Fermi level it is lowest (0.33) at −0.90 eV.", "The remaining notes are on the crystal's structure and ground state.", "The crystal lies 17 meV per atom above another structure of this formula, one built by analogy with a form of La₃HgC, in space group Pnma.", "The magnetic order is undecided, since no order with opposed spins was tried."]}, "run_times": {"this_property": ["Our DFT code, r²SCAN+rVV10 single point with density of states, 2 runs (10 atoms, 1,300-point k-mesh for the density of states, spin-polarised): 2.6 min (252 k-points) and 3.5 min (891 k-points) on 16 vCPUs (Intel Xeon)."]}}